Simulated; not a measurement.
{"formula": "Fe2Ni9Au", "space_group": "P4/mmm", "property": "magnetic ground state among collinear orders", "method": {"name": "r²SCAN", "program": "dft", "known_error": "On metals of V to Ni other than oxides and halides in our tests, it told rightly whether a magnet has a net moment or is an antiferromagnet in 82 of 96, made strong magnets' net moments 14% too large on average, and gave moments to 13 of 22 that have no magnetic order. Its competing phases and elements may have used any of our builds. Put on one zero, their energies agreed within 0.13 meV per atom in nine of ten, but about one magnetic run in fifty ended in another state."}, "notes": ["The moments are spins alone, and a site's is that within a sphere whose radius is about 0.4 of its atom's shortest bond.", "A label such as Ni1 counts that element's sites, in the structure's order.", "The values with spin–orbit coupling rest on a further run, with no atom moved and the spins started along c. All the others leave it out.", "Moments that are too large can reverse the polarisation's sign, as they do in iron.", "r²SCAN puts the magnetic metals Cr, Fe and Co too low in energy beside many of their compounds, so one that has been made can seem unstable, most of all where that element is among its competing phases.", "In our tests r²SCAN made most magnetic metals' net moments too large, a few by over half. A weak moment can be several times too large, and even a large one may not be real."], "caution": "Some of these results are doubtful; see the notes after them.", "values": {"magnetic_order": "ferromagnetic", "kind_of_order_is_decided_in_this_method": true, "net_moment_μB_per_formula_unit": 12.49, "magnetisation_T": 1.07, "site_moments_μB": {"Fe": 3.15, "Ni1": 0.72, "Ni2": 0.82, "Ni3": 0.81, "Ni4": 0.75, "Au": 0.04}, "spin_polarisation_at_fermi_level_percent": -56, "with_spin_orbit": {"sizes_of_spin_moments_μB": {"Fe": 3.13, "Ni": {"from": 0.65, "to": 0.8}}, "net_spin_moment_μB_per_formula_unit": 12.1}, "without_it_on_the_same_k_points": {"sizes_of_spin_moments_μB": {"Fe": 3.13, "Ni": {"from": 0.65, "to": 0.8}}, "net_spin_moment_μB_per_formula_unit": 12.09}, "list_of_orders": [{"order": "parallel spins", "energy_meV_per_magnetic_atom": 0}, {"order": "spins opposed in none of the Fe–Fe pairs at 3.49 Å, none at 3.57 Å and all at 7.19 Å", "energy_meV_per_magnetic_atom": 10.9}, {"order": "spins opposed in all of the Fe–Fe pairs at 3.49 Å, none at 3.57 Å and none at 7.19 Å", "energy_meV_per_magnetic_atom": 45}, {"order": "spins opposed in none of the Fe–Fe pairs at 3.49 Å, 1/4 at 3.57 Å and none at 7.19 Å", "energy_meV_per_magnetic_atom": 54}]}, "structure": {"cell": {"a": 3.57, "c": 10.664}, "sites": [["Fe", "2g", 0, 0, 0.3367], ["Ni", "1c", 0.5, 0.5, 0], ["Ni", "2e", 0, 0.5, 0.5], ["Ni", "2h", 0.5, 0.5, 0.339], ["Ni", "4i", 0, 0.5, 0.1797], ["Au", "1a", 0, 0, 0]], "relaxed_in": "r²SCAN", "starting_structure": "a guess, made by putting other elements into a known structure and scaling its cell"}, "ground_state": {"method": "r²SCAN", "program": "dft", "energy_above_hull_meV_per_atom": 35}, "notes_on_the_results": {"notes": ["By their coarse meshes of k-points, the list's energies can be several meV off.", "The polarisation is averaged over about 0.1 eV, and is negative since it favours the minority spin.", "This is the lowest state found from 15 collinear starts. The list's distances and energies, per Fe or Ni atom, are from rougher runs with fewer k-points, on the structure relaxed from parallel spins. With the two compared states relaxed and with the full k-points, the best other state lies 10.8 meV per Fe or Ni atom higher. The list leaves out further states, from +61 up."]}}